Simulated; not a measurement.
{"formula": "Cs2TlVBr6", "space_group": "Fm-3m", "property": "relaxed structure and formation energy", "method": {"name": "r²SCAN+U+rVV10 (U = 1 eV on V)", "program": "our DFT code", "known_error": "On oxides and halides with a U in our tests, it missed measured formation enthalpies by 0.03 eV per atom and volumes by 2% on average. Its competing phases and elements may have used any of our builds. Put on one zero, their energies agreed within 0.13 meV per atom in nine of ten, but about one magnetic run in fifty ended in another state."}, "notes": ["A learned potential took the relaxation's first steps, and DFT finished it. No distortion of lower symmetry was looked for, except any that an order of spins or orbitals brings, so the crystal may be unstable against one.", "The values with spin–orbit coupling rest on a further run, with no atom moved and the spins started along c. All the others leave it out. In our tests on six compounds, our DFT code and VASP differed by 0.01 eV per atom on average in the coupling's effect on the formation energy.", "The hull is built from a list of measured and predicted phases of these elements, in the same method. Most of those were relaxed by a learned potential and then loosely by DFT, which in a few left the potential's cell as it was.", "The energies of the metals with a U, and of O₂, F₂ and Cl₂, each have a shift that is fitted to measured formation enthalpies.", "The formation energy is relative to bcc Cs, hcp Tl, V's fitted energy and solid Br₂.", "Our list of phases has no other structure of this formula, so none was compared.", "Its gap is called direct or indirect in the zone of the magnetic cell, which is twice as large as the crystal's primitive cell and folds its bands.", "In our tests on five chlorides and bromides, the gap in r²SCAN with a U was up to 1.5 eV too narrow.", "r²SCAN+U+rVV10 can choose the wrong magnetic order, or give one to a crystal that really has none."], "caution": "Some of these results are doubtful; see the notes after them.", "values": {"formation_energy_eV_per_atom": -1.455, "energy_above_hull_meV_per_atom": 30, "band_gap_eV": 1.49, "gap_is_direct": false, "least_direct_gap_eV": 1.5, "density_g_per_cm3": 4.65, "volume_Å3_per_atom": 35.73, "magnetic_order": "antiferromagnetic", "kind_of_order_is_decided_in_this_method": true, "net_moment_μB_per_formula_unit": 0.0, "formation_energy_with_spin_orbit_eV_per_atom": -1.437, "band_gap_with_spin_orbit_eV": 1.45, "dimensions_of_bonding": 3, "is_polar": false, "nearest_neighbours_Å": {"V–Br": 2.55, "Tl–Br": 3.09, "Cs–Br": 3.99}, "neighbours": {"Cs": "12 Br at 3.99 Å [CsBr₁₂ cuboctahedron]", "Tl": "6 Br at 3.09 Å [TlBr₆ octahedron]", "V": "6 Br at 2.55 Å [VBr₆ octahedron]", "Br": "1 V at 2.55 Å, 1 Tl at 3.09 Å (V–Br–Tl 180°) and 4 Cs at 3.99 Å"}, "lowest_mixture_of_other_formulas": [{"formula": "Cs3V2Br9", "space_group": "P6_3/mmc", "share_of_atoms": 0.7, "formation_energy_eV_per_atom": -1.555, "structure_is_by_analogy": true}, {"formula": "TlBr", "space_group": "Pm-3m", "share_of_atoms": 0.2, "formation_energy_eV_per_atom": -0.954, "structure_is_from": "the Materials Project"}, {"formula": "CsBr", "space_group": "Pm-3m", "share_of_atoms": 0.1, "formation_energy_eV_per_atom": -2.06, "structure_is_from": "the Materials Project"}], "energy_above_that_mixture_meV_per_atom": 30}, "structure": {"cell": {"a": 11.264}, "sites": [["Cs", "8c", 0.25, 0.25, 0.25], ["Tl", "4a", 0, 0, 0], ["V", "4b", 0.5, 0.5, 0.5], ["Br", "24e", 0.274, 0, 0]], "relaxed_in": "r²SCAN+U+rVV10 (U = 1 eV on V)", "before_relaxation": {"source": "a calculated one from the Alexandria database", "space_group": "Fm-3m", "cell": {"a": 11.5}, "sites": [["Cs", "8c", 0.25, 0.25, 0.25], ["Tl", "4a", 0, 0, 0], ["V", "4b", 0.5, 0.5, 0.5], ["Br", "24e", 0.2772, 0, 0]]}}, "notes_on_the_results": {"notes": ["Through its 6 Br, Tl shares corners with 6 V. Through its 6 Br, V shares corners with 6 Tl. That count leaves out Cs.", "Occupations of the d shells' natural orbitals, out of 1 for each spin, with U = 1 eV on V: V, majority 0.99 × 2, 0.33 × 2, 0.12 and minority 0.24 × 2, 0.08, 0.06 × 2.", "The electrons with a U may settle in several states, and this is the lowest that a search found in this cell. The orbitals with a U have less symmetry than the starting structure, and the atoms were free to follow."]}, "run_times": {"relaxation_and_ground_state": ["The learned potential PET-OMat, first guess at the structure, which DFT may not use (10 atoms): 7 s on 4 vCPUs (AMD EPYC).", "Our DFT code, r²SCAN+U+rVV10 single point, 3 runs (10 atoms): from 18 s (16 k-points, light settings) to 51 s (3×3×3 k-mesh, spin-polarised) on 4 vCPUs (Intel Xeon), summing to 98 s.", "Our DFT code, r²SCAN+U+rVV10 search for the lowest filling of the orbitals, 2 runs (spin-polarised, light settings): 45 s (20 atoms, 4 k-points) and 2.4 min (10 atoms, 2×2×2 k-mesh) on 4 vCPUs (Intel Xeon).", "Our DFT code, r²SCAN+U+rVV10 single point, 6 runs (spin-polarised): from 9 s (10 atoms, 3×3×3 k-mesh) to 20 s (20 atoms, 8 k-points, light settings) on 4 vCPUs (Intel Xeon), summing to 83 s.", "Our DFT code, r²SCAN+U+rVV10 single point, 3 runs (20 atoms, spin-polarised, light settings): from 7 s (16 k-points) to 14 s (15 k-points) on 16 vCPUs, summing to 28 s.", "Our DFT code, r²SCAN+U+rVV10 relaxation (10 atoms, 3×3×3 k-mesh, spin-polarised, 7 steps): 45 s on 4 vCPUs (Intel Xeon).", "Our DFT code, r²SCAN+U+rVV10 relaxation, 4 runs (spin-polarised, 2 steps): from 7 s (10 atoms, 128 k-points) to 25 s (20 atoms, 64 k-points) on 16 vCPUs (Intel Xeon), summing to 51 s.", "Our DFT code, r²SCAN+U+rVV10 single point with band energies, 3 runs (20 atoms, spin-polarised): from 16 s (15 k-points, bands at 8 k-points) to 47 s (64 k-points, bands at 61 k-points) on 16 vCPUs (Intel Xeon), summing to 96 s.", "Our DFT code, r²SCAN+U+rVV10+SOC single point with band energies (20 atoms, 15 k-points, bands at 8 k-points): 54 s on 16 vCPUs (Intel Xeon).", "Together these used 89 vCPU-minutes."]}}